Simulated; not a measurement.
{"title": "Diffusion of Sn through θ-TaN, by N vacancies", "series": ["Guests in θ-TaN, on the N site", "Sn in conducting nitrides, on a non-metal's site"], "method": "Plane-wave PAW DFT in our DFT code, in a neutral periodic cell of the ideal crystal, of fixed size, at 0 K, with no zero-point energy or spin–orbit coupling. The learned potential PET-OMat-S 1.0 proposed starting structures, and gives none of the values. r²SCAN relaxed them with quicker settings: a 2×2×2 k-mesh, a smearing of 0.2 eV, coarser grids, larger cores for a host's late metals, and plane waves that fade out around 390 eV. r²SCAN's energies are single points at those structures, on a 6×6×6 mesh (interpolated from a coarser one) with that cutoff at 510 eV and a search for lower electronic and magnetic states, and are extrapolated from a smearing of 0.1 eV to none. PBEsol, RPBE and optB86b-vdW gave single points on the coarse mesh, with spin only where r²SCAN has moments and with those structures stretched to each one's own lattice, and take r²SCAN's correction for the mesh. Tantalum has 13 valence electrons.", "search": "The potential found 7 forms and tried 30 paths between them. r²SCAN then made 7 relaxations, screened the saddles that could matter by single points, and made 6 climbing-image elastic bands, from bent starts. No saddle's vibrations were calculated. The search allows one vacancy, within 5.2 Å of the guest, and at most one host atom on a wrong site, so it leaves out clusters of vacancies. This is diffusion through the perfect lattice, while in a real film grain boundaries are often much faster.", "definitions": "The migration barrier is the highest saddle of the lowest path found on which the guest can travel without end, over the defect's lowest form. The pair has to travel as a whole, so the vacancy must also get round the guest, or leave it and come back. A binding energy is positive where the two attract. The activation energies are the highest saddle over the lone guest on its site, with and without the cost of making the vacancy, and hold at low temperature while few guests are paired. But where a vacancy costs less than the binding energy, most guests on these sites are paired in equilibrium, so the one with equilibrium vacancies counts from the pair, and equals the migration barrier. Clusters aren't allowed for. A guest that prefers another sort of site has to pay that difference too. A removed host atom goes to a reservoir at either of two limits. Each is where the host meets that pure element (body-centred cubic Ta; N₂ gas) or, if that comes first, where the other element's vacancies cost nothing. Each method has its own limits, which are named as in r²SCAN. These are outer bounds, which ignore antisites, the host's other compounds and any that the guest would form. A relaxation volume is by how much the defect would swell the crystal at a fixed shape (which the bulk modulus also assumes), and directions are on the conventional cell's three axes.", "known_errors": "Against measurements, the main method's activation energies with equilibrium vacancies, taken at a pure element's chemical potential or midway between the two and not at these records' narrower limits, were 51% off on average (2.25 eV, and at worst 101% too high, for Mo in MoSi₂) for 10 cases in TiC, ZrC, NbC, NiAl, MoSi₂, TiSi₂, CoSi₂ and TiN, and 9 were too high. That misses our mark for the values. The other functionals erred alike. The cell's size and the search's limits explain a part. The rest, which wasn't tested, is probably that real samples are off stoichiometry, and diffuse by clusters of defects or along boundaries. So diffusion in a real film may be many decades faster. The barrier wasn't checked apart from the other terms. In tests, a final mesh 1.6 times as dense moved 9 barriers by 0.01 eV on average (0.4% of their size, and 0.03 eV at most), and 21 vacancies' formation energies by 0.03 eV on average (1.4% of their size, and 0.13 eV at most). Cells of twice the size moved 14 barriers by 0.09 eV on average (3.0% of their size, and 0.39 eV at most), and 12 vacancies' formation energies by 0.07 eV on average (2.3% of their size, and 0.29 eV at most). VASP in our DFT code's place moved 7 barriers by 0.01 eV on average (0.3% of their size, and 0.02 eV at most), and 4 vacancies' formation energies by 0.01 eV on average (0.3% of their size, and 0.02 eV at most). The search can miss a lower path or form. Of 53 routes that a test searched again, twice as hard and with other potentials, 4 ended with a saddle or a resting form over 0.1 eV lower, and 2 with one that much higher, by up to 23% of the barrier. Binding energies are less sure in proportion. The denser mesh moved 7 of them by 0.03 eV on average (9% of their size, and 0.06 eV at most), and the larger cells moved 10 by 0.04 eV (10%, and 0.14 eV at most).", "doubts": ["Some of these results are doubtful; see the notes after them."], "host": {"name": "θ-TaN", "structure": "WC type", "space_group": "P-6m2 (187)", "r²SCAN lattice constants, Å": [2.936, 2.936, 2.885], "r²SCAN bulk modulus, GPa": 357, "supercell": "128 sites, at least 11.54 Å from their images", "formation energy, eV per atom": {"r²SCAN": -1.33, "PBEsol": -1.33, "RPBE": -0.94, "optB86b-vdW": -1.33}, "r²SCAN mean Bader charges, e": {"Ta": 1.66, "N": -1.66}, "r²SCAN chemical potentials, in eV from the pure elements'": {"Ta-rich": {"Ta": 0.0, "N": -2.65}, "N-rich": {"Ta": -2.65, "N": 0.0}}}, "values": {"migration barrier, eV": {"r²SCAN": 4.74, "PBEsol": 4.34, "RPBE": 4.19, "optB86b-vdW": 4.34}, "vacancy's formation energy, eV": {"against pure N": {"r²SCAN": 5.17, "PBEsol": 5.04, "RPBE": 4.18, "optB86b-vdW": 5.05}, "Ta-rich": {"r²SCAN": 2.52, "PBEsol": 2.37, "RPBE": 2.29, "optB86b-vdW": 2.38}, "N-rich": {"r²SCAN": 5.17, "PBEsol": 5.04, "RPBE": 4.18, "optB86b-vdW": 5.05}}, "activation energy with equilibrium vacancies, eV": {"Ta-rich": {"r²SCAN": 6.5, "PBEsol": 6.06, "RPBE": 5.84, "optB86b-vdW": 6.07}, "N-rich": {"r²SCAN": 9.15, "PBEsol": 8.73, "RPBE": 7.73, "optB86b-vdW": 8.74}}, "binding energy of the lowest pair, eV": {"r²SCAN": 0.76, "PBEsol": 0.65, "RPBE": 0.64, "optB86b-vdW": 0.65}, "activation energy at a fixed concentration of vacancies, eV": {"r²SCAN": 3.98, "PBEsol": 3.69, "RPBE": 3.55, "optB86b-vdW": 3.69}, "r²SCAN binding energy of a pair 5.09 Å apart, partly with the quicker settings, eV": 0.35, "the path's highest hop that moves the guest": {"in which": "the guest moves 2.77 Å", "its top over the lowest pair, eV": {"r²SCAN": 3.77, "PBEsol": 3.6, "RPBE": 3.46, "optB86b-vdW": 3.56}}, "directions": "That barrier is for travel within the (0 0 1) plane or any equivalent. A vacancy that goes further than 5.2 Å from the guest wasn't tried, and might open more directions at that barrier.", "migration barrier in all three dimensions (an upper bound), eV": {"r²SCAN": 5.87, "PBEsol": 5.7, "RPBE": 5.62, "optB86b-vdW": 5.73}, "agreement": "r²SCAN, PBEsol, RPBE and optB86b-vdW put the migration barrier from 4.19 to 4.74 eV, a spread of 12% of r²SCAN's value."}, "rates": {"about": "Each is log₁₀ of a rate in s⁻¹, as ν exp(−E/kT) with that functional's energy. ν is 14 THz, the frequency in a sine-shaped well of the limiting hop's r²SCAN height, length and mass. That leaves out the entropy and the number of equivalent hops, which can add two or more decades, and an error of 0.1 eV is 0.75 decades at 400 °C.", "one pair's passages over the highest saddle": {"100 °C": {"r²SCAN": -50.9, "PBEsol": -45.4, "RPBE": -43.5, "optB86b-vdW": -45.5}, "400 °C": {"r²SCAN": -22.4, "PBEsol": -19.3, "RPBE": -18.2, "optB86b-vdW": -19.4}, "800 °C": {"r²SCAN": -9.1, "PBEsol": -7.2, "RPBE": -6.5, "optB86b-vdW": -7.2}}}, "the lowest form, in r²SCAN": {"form": "The guest is on a site of N, 0.09 Å from its centre. Empty site: N (2.9 Å from the guest).", "guest's nearest atoms' distances, Å": {"Ta": [2.42, 2.42, 2.44, 2.44, 2.46, 2.46], "N": [2.94, 2.96, 2.97, 2.97, 3.01, 3.04, 3.07]}, "guest's Bader charge, e": -0.72, "guest's Bader volume, Å³": 16.5, "guest's moment, μB": 0.0, "relaxation volume, Å³": 21.1, "atoms around the guest (x y z from it, Å)": "Ta -0.04 -1.80 1.62; Ta -0.04 -1.80 -1.62; Ta 1.58 1.01 -1.56; Ta 1.58 1.01 1.56; Ta -1.63 1.00 -1.55; Ta -1.63 1.00 1.55; N -1.50 -2.53 0.00; N 2.96 0.09 0.00; N -0.03 0.08 2.97; N -0.03 0.08 -2.97; N -3.01 0.10 0.00; N 1.48 2.65 0.00; N -1.54 2.65 0.00"}, "the highest saddle, in r²SCAN": {"on a hop in which": "an atom of N moves 2.9 Å", "that atom's nearest atoms' distances, Å": {"Ta": [1.99, 2.15, 2.16, 2.27, 2.4, 2.55], "N": [2.23]}, "guest's nearest atoms' distances, Å": {"Ta": [2.42, 2.42, 2.44, 2.44, 2.47, 2.47], "N": [2.94, 2.96, 2.98, 2.98, 3.04, 3.04, 3.06]}, "guest's Bader charge, e": -0.75, "guest's Bader volume, Å³": 16.6, "guest's moment, μB": 0.0, "relaxation volume, Å³": 23.7, "atoms around the guest (x y z from it, Å)": "Ta -0.10 -1.80 1.61; Ta -0.09 -1.81 -1.61; Ta 1.56 1.03 -1.57; Ta 1.54 1.05 1.58; Ta -1.64 1.00 1.55; Ta -1.64 0.99 -1.56; N 2.94 0.12 0.01; N -1.55 -2.52 0.00; N -0.07 0.10 2.98; N -0.06 0.09 -2.98; N 1.44 2.67 0.00; N -3.04 0.10 0.00; N -1.57 2.63 -0.01"}, "path": {"about": "Energies here are r²SCAN's with the quicker settings, over form A, which is the lowest with the final ones. These hops can be repeated without end, and each round advances the guest by 2.54 Å along [1 2 0] on average.", "forms": {"A": {"energy, eV": 0.0, "form": "The guest is on a site of N, 0.09 Å from its centre. Empty site: N (2.9 Å from the guest)."}, "B": {"energy, eV": 0.51, "form": "The guest is on a site of N, 0.0 Å from its centre. Empty site: N (5.1 Å from the guest)."}, "C": {"energy, eV": 0.41, "form": "The guest is on a site of N, 0.01 Å from its centre. Empty site: N (5.1 Å from the guest)."}}, "hops": [{"from": "A", "to": "B", "in which": "an atom of N moves 2.9 Å", "top, eV": 4.7}, {"from": "B", "to": "A", "in which": "an atom of N moves 2.9 Å", "top, eV": 4.7}, {"from": "A", "to": "C", "in which": "an atom of N moves 2.88 Å", "top, eV": 4.43}, {"from": "C", "to": "A", "in which": "an atom of N moves 2.88 Å", "top, eV": 4.43}, {"from": "A", "to": "A", "in which": "the guest moves 2.77 Å", "top, eV": 3.67}]}, "notes_on_the_results": {"doubts": ["In r²SCAN the guest and a vacancy on the N sites still attract by 0.35 eV when 5.09 Å apart. If that comes from the cell's size, that site's solution, binding and activation energies are off by up to as much.", "The final run for another saddle fell 0.24 eV into another electronic or magnetic state, and the atoms weren't relaxed again."]}, "run_times": ["r²SCAN relaxation of the perfect supercell, in our DFT code (128 atoms): 56 s on 16 vCPUs (AMD EPYC).", "r²SCAN single points at the full cutoff, on the fine mesh with a search for lower electronic states, and on the coarse mesh, in our DFT code, 9 runs (127 to 128 atoms): 532 to 3,711 s each on 16 vCPUs (AMD EPYC, Intel Xeon, Intel Xeon 6975P-C).", "single points in PBEsol, RPBE, optB86b-vdW, in our DFT code, 4 runs (127 to 128 atoms): 117 to 3,827 s each on 8 vCPUs (AMD EPYC).", "relaxations of a reference crystal or molecule in each functional, in our DFT code, 8 runs (1 to 4 atoms): 5 to 29 s each on 8 vCPUs (AMD EPYC).", "a search for forms and paths with the learned potential PET-OMat-S 1.0, which only proposes structures (127 atoms): 611 s on 8 vCPUs (AMD EPYC).", "a stretch of the search for the lowest path, which is many r²SCAN relaxations and elastic bands, in our DFT code, 3 runs (127 atoms): 36 to 3,317 s each on 16 vCPUs (Intel Xeon).", "a search for single sites' forms with the learned potential PET-OMat-S 1.0, which only proposes structures, 2 runs (127 to 128 atoms): 75 to 379 s each on 4 vCPUs (AMD EPYC).", "r²SCAN relaxations of one site, in our DFT code, 2 runs (127 to 128 atoms): 54 to 58 s each on 8 vCPUs (AMD EPYC)."]}